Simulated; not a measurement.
{"material": "PbHfO₃/LaSc₀.₂₅Lu₀.₇₅O₃ on La₀.₅Y₀.₅In₀.₇₅Lu₀.₂₅O₃(001)", "family": "junctions of perovskite oxides", "design": {"substrate": "La0.5Y0.5In0.75Lu0.25O3", "face": "001", "first": "PbHfO3", "second": "LaSc0.25Lu0.75O3"}, "junction": "PbHfO₃/LaSc₀.₂₅Lu₀.₇₅O₃ on La₀.₅Y₀.₅In₀.₇₅Lu₀.₂₅O₃(001)", "structure": "perovskite", "substrate": "La₀.₅Y₀.₅In₀.₇₅Lu₀.₂₅O₃", "face": "(001)", "method": {"program": "dft", "version": "0.2.0 for most permittivities and relaxations of superlattices", "settings": "PAW at 520 eV. Each layer is relaxed in r²SCAN as a strained bulk crystal. Its band edges are those of a dielectric-dependent hybrid, which is PBE0 with its share of exact exchange set once to the inverse of the layer's electronic permittivity in r²SCAN. r²SCAN adds the shifts from a finer k-mesh and from spin–orbit coupling. The potentials at the atoms of an r²SCAN superlattice line up the two layers, whose middles are held while the interfaces relax, and the barriers are the mean of its two interfaces'."}, "check_against_measurements": {"summary": "The barrier for holes was compared with five measured junctions (Schafranek et al., 2011; Treske et al., 2015; Baniecki et al., 2017; Kim et al., 2019; Hoffmann et al., 2026), which are too few for a verdict. Two of the five are photoemission values that their authors think 0.3 and 0.4 eV too small, and two more junctions were left out since laboratories disagree. Its mean error was 0.58 eV in a value, more than the measured values' mean size of 0.34 eV, and 0.43 eV in a change between two junctions, which beats predicting no change (0.73 eV) only through one of the five. Two barriers calculated as 1.1 eV were measured as 0.16 and 0.30 eV, and one calculated as −0.54 eV as 0.15 eV. HSE06, which hadn't been chosen beforehand, did better on the same five, with 0.37 eV in a value and 0.16 eV in a change. The barrier for electrons did worse than predicting no change, with a mean error of 1.2 eV on six junctions, whose values were derived from valence offsets and gaps, or from tunnelling fits that their authors call underestimates (Kim et al., 2017 and 2019; Cho et al., 2021). Alloys and the gaps are unchecked.", "properties": {"barrier for holes": {"bar": "missed, with too few cases, an error in a change of 0.43 eV, against a bar of 0.35 and 0.73 for predicting no change, and an error in a value of 0.58 eV, against a bar of 0.17", "least_change_taken_as_resolved": "0.75 eV"}}, "failed": {"barrier for electrons": "an error in a change of 0.83 eV, against a bar of 0.13 and 0.27 for predicting no change"}}, "warnings": "An alloy is one small ordered cell, the interfaces are undoped, and the atoms don't vibrate. Whether a layer could be grown, or would relax its strain, separate or take another structure, is untested. Each bulk layer keeps a centre of inversion, so a ferroelectric is calculated unpolarised. The superlattice's free planes can polarise. In five junctions with a titanate, barring their moves in the plane changed the r²SCAN line-up by up to 0.05 eV. Relaxed in the DFT code's r²SCAN, eleven alloys' lattice constants lay from 0.1% below to 0.8% above the interpolated ones, so an alloy's strains can be out by that much. Two B cations in equal amounts are in rock-salt order, whose gap may be far from a random alloy's. The layers share an AO plane at one interface and a BO₂ plane at the other, and the barriers are the mean of the two. Those planes leave no charge even where the cations' valences differ, so any electron gas is left out.", "definitions": "The barrier for electrons is the second layer's conduction edge less the first's, and that for holes is the first's valence edge less the second's. Of the four methods, the last is the result, and the only one that the check against measurements speaks of. The substrate only sets the lattice in the plane. Strain is positive under tension, against a lattice that in an alloy is interpolated linearly between calculated ones.", "barriers_from_the_first_layer_into_the_second_eV": {"r²SCAN": {"electrons": 1.304, "holes": -0.237}, "HSE06": {"electrons": 1.855, "holes": 0.372}, "dielectric-dependent hybrid": {"electrons": 1.979, "holes": 0.58}, "that hybrid with spin–orbit coupling": {"electrons": 2.376, "holes": 0.36}}, "calculated_alignment": "straddling (type I)", "layers": [{"material": "PbHfO₃", "is_an_ordered_model_of_an_alloy": false, "strains_along_the_cell_vectors_in_the_plane_percent": [-0.64, -0.64], "principal_strains_in_the_plane_percent": [-0.64, -0.64], "strain_along_the_growth_percent": 0.51, "mean_bonds_A": {"Hf–O": 2.085}, "mean_B_O_B_angles_degrees": {"in the plane": 158.3, "across the plane": 160.4}, "electronic_permittivity_r2scan": 5.77, "share_of_exact_exchange": 0.173, "orbitals_of_the_edges_r2scan": {"valence": {"O 2p": 0.761, "Pb 6s": 0.23}, "conduction": {"O 2s": 0.153, "O 2p": 0.087, "Hf 5s": 0.009, "Hf 6s": 0.008, "Hf 5d": 0.049, "Pb 6p": 0.691}}, "gap_eV": {"r²SCAN": 3.243, "HSE06": 3.815, "dielectric-dependent hybrid": 3.962, "that hybrid with spin–orbit coupling": 3.582}, "structure_before_relaxing_A": {"symbols": ["O", "O", "O", "O", "O", "O", "O", "O", "O", "O", "O", "O", "Hf", "Hf", "Hf", "Hf", "Pb", "Pb", "Pb", "Pb"], "cell": [[5.777, 0.0, 0.0], [0.0, 5.777, 0.0], [0.0, 0.0, 8.253555]], "positions": [[1.299825, 1.588675, -0.206345], [4.188325, 1.299825, 0.206345], [1.588675, 4.477175, -0.206345], [4.477175, 4.188325, 0.206345], [0.288842, 0.0, 2.063389], [2.599658, 2.8885, 2.063389], [1.299825, 1.588675, 4.333123], [4.188325, 1.299825, 3.920433], [1.588675, 4.477175, 4.333123], [4.477175, 4.188325, 3.920433], [-0.288842, 0.0, 6.190167], [3.177342, 2.8885, 6.190167], [0.0, 0.0, 0.0], [2.8885, 2.8885, 0.0], [0.0, 0.0, 4.126778], [2.8885, 2.8885, 4.126778], [2.8885, 0.0, 2.063389], [0.0, 2.8885, 2.063389], [2.8885, 0.0, 6.190167], [0.0, 2.8885, 6.190167]]}, "structure_after_relaxing_A": {"symbols": ["O", "O", "O", "O", "O", "O", "O", "O", "O", "O", "O", "O", "Hf", "Hf", "Hf", "Hf", "Pb", "Pb", "Pb", "Pb"], "cell": [[5.777, 0.0, 0.0], [0.0, 5.777, 0.0], [0.0, 0.0, 8.264239]], "positions": [[1.23818, 1.648938, 8.002966], [4.12668, 1.239562, 0.261273], [1.65032, 4.537438, 8.002966], [4.53882, 4.128062, 0.261273], [0.35544, 0.039947, 2.06606], [2.53306, 2.928447, 2.06606], [1.23818, 1.648938, 4.393392], [4.12668, 1.239562, 3.870847], [1.65032, 4.537438, 4.393392], [4.53882, 4.128062, 3.870847], [5.42156, -0.039947, 6.198179], [3.24394, 2.848553, 6.198179], [0.0, -0.0, -0.0], [2.8885, 2.8885, -0.0], [0.0, 0.0, 4.132119], [2.8885, 2.8885, 4.132119], [2.904698, -0.074487, 2.06606], [-0.016198, 2.814013, 2.06606], [2.872302, 0.074487, 6.198179], [0.016198, 2.962987, 6.198179]]}}, {"material": "LaSc₀.₂₅Lu₀.₇₅O₃", "is_an_ordered_model_of_an_alloy": true, "strains_along_the_cell_vectors_in_the_plane_percent": [-1.57, -1.57], "principal_strains_in_the_plane_percent": [-1.57, -1.57], "strain_along_the_growth_percent": 1.58, "mean_bonds_A": {"Sc–O": 2.118, "Lu–O": 2.191}, "warning": "The spin–orbit shift of a valence edge with Lu 4f in it is r²SCAN's, and is too large. In LaLuO₃ the DFT code gives 0.21 eV in r²SCAN, and 0.04 eV in the hybrid itself.", "mean_B_O_B_angles_degrees": {"in the plane": 143.6, "across the plane": 143.8}, "electronic_permittivity_r2scan": 4.45, "share_of_exact_exchange": 0.225, "orbitals_of_the_edges_r2scan": {"valence": {"O 2p": 0.652, "Lu 5p": 0.009, "Lu 4f": 0.312, "La 5d": 0.016, "La 4f": 0.007}, "conduction": {"O 2p": 0.025, "Sc 3d": 0.291, "Lu 5d": 0.192, "La 5d": 0.105, "La 4f": 0.386}}, "gap_eV": {"r²SCAN": 4.31, "HSE06": 6.042, "dielectric-dependent hybrid": 6.521, "that hybrid with spin–orbit coupling": 6.317}, "structure_before_relaxing_A": {"symbols": ["O", "O", "O", "O", "O", "O", "O", "O", "O", "O", "O", "O", "Sc", "Lu", "Lu", "Lu", "La", "La", "La", "La"], "cell": [[5.777, 0.0, 0.0], [0.0, 5.777, 0.0], [0.0, 0.0, 8.380066]], "positions": [[1.299825, 1.588675, -0.209477], [4.188325, 1.299825, 0.209477], [1.588675, 4.477175, -0.209477], [4.477175, 4.188325, 0.209477], [0.288884, 0.0, 2.095017], [2.599616, 2.8885, 2.095017], [1.299825, 1.588675, 4.39951], [4.188325, 1.299825, 3.980556], [1.588675, 4.477175, 4.39951], [4.477175, 4.188325, 3.980556], [-0.288884, 0.0, 6.28505], [3.177384, 2.8885, 6.28505], [0.0, 0.0, 0.0], [2.8885, 2.8885, 0.0], [0.0, 0.0, 4.190033], [2.8885, 2.8885, 4.190033], [2.8885, 0.0, 2.095017], [0.0, 2.8885, 2.095017], [2.8885, 0.0, 6.28505], [0.0, 2.8885, 6.28505]]}, "structure_after_relaxing_A": {"symbols": ["O", "O", "O", "O", "O", "O", "O", "O", "O", "O", "O", "O", "Sc", "Lu", "Lu", "Lu", "La", "La", "La", "La"], "cell": [[5.777, 0.0, 0.0], [0.0, 5.777, 0.0], [0.027681, -0.018539, 8.43252]], "positions": [[1.15828, 1.676695, 7.94561], [4.099819, 1.139104, 0.494619], [1.704862, 4.619357, 7.937901], [4.646401, 4.081766, 0.48691], [0.651098, 0.226696, 2.060193], [2.246039, 3.12082, 2.102804], [1.144705, 1.748158, 4.773856], [4.031658, 1.118708, 3.654692], [1.773023, 4.639753, 4.777828], [4.659976, 4.010303, 3.658664], [5.153583, -0.245235, 6.372327], [3.558642, 2.637641, 6.329716], [0.0, -0.0, 0.0], [2.8885, 2.8885, 0.0], [0.013841, -0.00927, 4.21626], [2.902341, 2.87923, 4.21626], [2.979376, -0.248718, 2.07023], [-0.069008, 2.625364, 2.062823], [2.825305, 0.230179, 6.36229], [0.096689, 3.133097, 6.369697]]}}], "superlattice": {"thicknesses_A": {"LaSc₀.₂₅Lu₀.₇₅O₃": 23.2, "PbHfO₃": 26.9}, "atoms_held": [1, 3, 6, 8, 11, 14, 17, 20, 23, 26, 29, 31, 34, 36, 39, 42, 45, 48, 51, 53, 56, 59, 63, 66, 70, 73, 76, 79, 82, 85, 89, 92, 95, 98, 102, 105, 108, 111, 115, 118], "structure_before_relaxing_A": {"symbols": ["O", "O", "O", "O", "O", "O", "O", "O", "O", "O", "O", "O", "O", "O", "O", "O", "O", "O", "O", "O", "O", "O", "O", "O", "O", "O", "O", "O", "O", "O", "O", "O", "O", "Sc", "Sc", "Sc", "Lu", "Lu", "Lu", "Lu", "Lu", "Lu", "Lu", "Lu", "La", "La", "La", "La", "La", "La", "La", "La", "La", "La", "La", "O", "O", "O", "O", "O", "O", "O", "O", "O", "O", "O", "O", "O", "O", "O", "O", "O", "O", "O", "O", "O", "O", "O", "O", "O", "O", "O", "O", "O", "O", "O", "O", "O", "O", "O", "O", "O", "O", "O", "Hf", "Hf", "Hf", "Hf", "Hf", "Hf", "Hf", "Hf", "Hf", "Hf", "Hf", "Hf", "Hf", "Pb", "Pb", "Pb", "Pb", "Pb", "Pb", "Pb", "Pb", "Pb", "Pb", "Pb", "Pb", "Pb"], "cell": [[5.777, 0.0, 0.0], [0.0, 5.777, 0.0], [0.076123, -0.050982, 50.048207]], "positions": [[1.206722, 1.644252, 49.561297], [1.15828, 1.676695, 7.94561], [1.185961, 1.658156, 16.37813], [4.1275, 1.120565, 8.927139], [4.155181, 1.102026, 17.359659], [1.753304, 4.586914, 49.553588], [1.704862, 4.619357, 7.937901], [1.732543, 4.600818, 16.370421], [4.674082, 4.063227, 8.91943], [4.701763, 4.044688, 17.35195], [0.651098, 0.226696, 2.060193], [0.678779, 0.208157, 10.492713], [0.70646, 0.189618, 18.925233], [2.246039, 3.12082, 2.102804], [2.27372, 3.102281, 10.535324], [2.301401, 3.083742, 18.967844], [1.144705, 1.748158, 4.773856], [1.172386, 1.729619, 13.206376], [1.200067, 1.71108, 21.638896], [4.031658, 1.118708, 3.654692], [4.059339, 1.100169, 12.087212], [4.08702, 1.08163, 20.519732], [1.773023, 4.639753, 4.777828], [1.800704, 4.621214, 13.210348], [1.828385, 4.602675, 21.642868], [4.659976, 4.010303, 3.658664], [4.687657, 3.991764, 12.091184], [4.715338, 3.973225, 20.523704], [5.153583, 5.531765, 6.372327], [5.181264, 5.513226, 14.804847], [3.558642, 2.637641, 6.329716], [3.586323, 2.619102, 14.762236], [3.614004, 2.600563, 23.194756], [-0.0, 0.0, -0.0], [0.027681, 5.758461, 8.43252], [0.055362, 5.739922, 16.86504], [2.916181, 2.869961, 8.43252], [2.943862, 2.851422, 16.86504], [0.013841, 5.76773, 4.21626], [0.041522, 5.749191, 12.64878], [0.069203, 5.730652, 21.0813], [2.902341, 2.87923, 4.21626], [2.930022, 2.860691, 12.64878], [2.957703, 2.842152, 21.0813], [2.979376, 5.528282, 2.07023], [3.007057, 5.509743, 10.50275], [3.034738, 5.491204, 18.93527], [5.707992, 2.625364, 2.062823], [5.735673, 2.606825, 10.495343], [5.763354, 2.588286, 18.927863], [2.825305, 0.230179, 6.36229], [2.852986, 0.21164, 14.79481], [0.096689, 3.133097, 6.369697], [0.12437, 3.114558, 14.802217], [0.152051, 3.096019, 23.234737], [1.314303, 1.597956, 24.994217], [1.314303, 1.597956, 33.258456], [1.314303, 1.597956, 41.522695], [4.202803, 1.18858, 25.516763], [4.202803, 1.18858, 33.781002], [4.202803, 1.18858, 42.045241], [4.12668, 1.239562, 0.261273], [1.726443, 4.486456, 24.994217], [1.726443, 4.486456, 33.258456], [1.726443, 4.486456, 41.522695], [4.614943, 4.07708, 25.516763], [4.614943, 4.07708, 33.781002], [4.614943, 4.07708, 42.045241], [4.53882, 4.128062, 0.261273], [0.431563, -0.011035, 27.32155], [0.431563, -0.011035, 35.585789], [0.431563, -0.011035, 43.850028], [2.609183, 2.877465, 27.32155], [2.609183, 2.877465, 35.585789], [2.609183, 2.877465, 43.850028], [1.314303, 1.597956, 29.648882], [1.314303, 1.597956, 37.913121], [1.314303, 1.597956, 46.17736], [4.202803, 1.18858, 29.126337], [4.202803, 1.18858, 37.390576], [4.202803, 1.18858, 45.654815], [1.726443, 4.486456, 29.648882], [1.726443, 4.486456, 37.913121], [1.726443, 4.486456, 46.17736], [4.614943, 4.07708, 29.126337], [4.614943, 4.07708, 37.390576], [4.614943, 4.07708, 45.654815], [5.497683, 5.686071, 23.18943], [5.497683, 5.686071, 31.453669], [5.497683, 5.686071, 39.717908], [5.497683, 5.686071, 47.982147], [3.320063, 2.797571, 31.453669], [3.320063, 2.797571, 39.717908], [3.320063, 2.797571, 47.982147], [0.076123, 5.726018, 25.25549], [0.076123, 5.726018, 33.519729], [0.076123, 5.726018, 41.783968], [2.964623, 2.837518, 25.25549], [2.964623, 2.837518, 33.519729], [2.964623, 2.837518, 41.783968], [2.8885, 2.8885, 0.0], [0.076123, 5.726018, 29.387609], [0.076123, 5.726018, 37.651848], [0.076123, 5.726018, 45.916087], [2.964623, 2.837518, 29.387609], [2.964623, 2.837518, 37.651848], [2.964623, 2.837518, 45.916087], [2.980821, 5.651531, 27.32155], [2.980821, 5.651531, 35.585789], [2.980821, 5.651531, 43.850028], [0.059925, 2.763031, 27.32155], [0.059925, 2.763031, 35.585789], [5.836925, 2.763031, 43.850028], [2.948425, 0.023505, 23.18943], [2.948425, 0.023505, 31.453669], [2.948425, 0.023505, 39.717908], [2.948425, 0.023505, 47.982147], [0.092321, 2.912005, 31.453669], [0.092321, 2.912005, 39.717908], [0.092321, 2.912005, 47.982147]]}, "structure_after_relaxing_A": {"symbols": ["O", "O", "O", "O", "O", "O", "O", "O", "O", "O", "O", "O", "O", "O", "O", "O", "O", "O", "O", "O", "O", "O", "O", "O", "O", "O", "O", "O", "O", "O", "O", "O", "O", "Sc", "Sc", "Sc", "Lu", "Lu", "Lu", "Lu", "Lu", "Lu", "Lu", "Lu", "La", "La", "La", "La", "La", "La", "La", "La", "La", "La", "La", "O", "O", "O", "O", "O", "O", "O", "O", "O", "O", "O", "O", "O", "O", "O", "O", "O", "O", "O", "O", "O", "O", "O", "O", "O", "O", "O", "O", "O", "O", "O", "O", "O", "O", "O", "O", "O", "O", "O", "Hf", "Hf", "Hf", "Hf", "Hf", "Hf", "Hf", "Hf", "Hf", "Hf", "Hf", "Hf", "Hf", "Pb", "Pb", "Pb", "Pb", "Pb", "Pb", "Pb", "Pb", "Pb", "Pb", "Pb", "Pb", "Pb"], "cell": [[5.777, 0.0, 0.0], [0.0, 5.777, 0.0], [0.076123, -0.050982, 50.048207]], "positions": [[1.264432, 1.693897, 49.881337], [1.15828, 1.676695, 7.94561], [1.185, 1.653971, 16.367757], [4.1275, 1.120565, 8.927139], [4.145059, 1.092432, 17.346622], [1.83937, 4.585593, 49.878746], [1.704862, 4.619357, 7.937901], [1.730535, 4.597745, 16.368772], [4.674082, 4.063227, 8.91943], [4.695239, 4.044557, 17.362572], [0.595241, 0.196929, 2.090642], [0.678779, 0.208157, 10.492713], [0.692607, 0.181058, 18.909478], [2.325775, 3.07015, 2.06312], [2.27372, 3.102281, 10.535324], [2.30695, 3.07458, 18.96291], [1.134163, 1.765142, 4.748629], [1.172386, 1.729619, 13.206376], [1.02203, 1.853296, 21.46404], [4.021313, 1.11553, 3.654454], [4.059339, 1.100169, 12.087212], [4.074085, 1.092672, 20.46986], [1.786292, 4.654174, 4.743409], [1.800704, 4.621214, 13.210348], [1.79565, 4.591843, 21.533037], [4.675896, 3.996118, 3.672356], [4.687657, 3.991764, 12.091184], [4.678906, 3.980965, 20.589569], [5.151161, 5.529721, 6.376774], [5.181264, 5.513226, 14.804847], [3.555665, 2.634877, 6.325267], [3.586323, 2.619102, 14.762236], [3.506237, 2.879329, 23.252451], [0.039179, -0.048405, 0.03343], [0.027681, 5.758461, 8.43252], [0.046877, 5.742314, 16.860932], [2.916181, 2.869961, 8.43252], [2.942851, 2.842916, 16.863791], [-0.00431, 5.769744, 4.225872], [0.041522, 5.749191, 12.64878], [0.06101, 5.750047, 21.036219], [2.916436, 2.882218, 4.218019], [2.930022, 2.860691, 12.64878], [2.925333, 2.791821, 21.076666], [2.944673, 5.552831, 2.049621], [3.007057, 5.509743, 10.50275], [3.018267, 5.468599, 18.920553], [5.723122, 2.632767, 2.056718], [5.735673, 2.606825, 10.495343], [5.758082, 2.597974, 18.958532], [2.821145, 0.228486, 6.358911], [2.852986, 0.21164, 14.79481], [0.095767, 3.130513, 6.36681], [0.12437, 3.114558, 14.802217], [0.118426, 3.103437, 23.151345], [1.272815, 1.658812, 24.906], [1.314303, 1.597956, 33.258456], [1.301729, 1.617289, 41.530262], [4.220013, 1.237399, 25.600381], [4.202803, 1.18858, 33.781002], [4.211395, 1.203065, 42.04418], [4.146944, 1.300141, 0.490488], [1.650616, 4.442962, 24.888159], [1.726443, 4.486456, 33.258456], [1.739129, 4.505905, 41.531192], [4.600988, 4.110654, 25.569243], [4.614943, 4.07708, 33.781002], [4.605724, 4.090883, 42.039235], [4.506963, 4.152439, 0.506233], [0.461966, -0.087236, 27.324988], [0.431563, -0.011035, 35.585789], [0.438407, 0.050897, 43.853659], [2.602818, 2.931405, 27.326113], [2.609183, 2.877465, 35.585789], [2.60611, 2.927401, 43.851998], [1.337549, 1.589282, 29.663533], [1.314303, 1.597956, 37.913121], [1.327282, 1.608158, 46.140855], [4.216507, 1.210725, 29.122435], [4.202803, 1.18858, 37.390576], [4.277321, 1.271987, 45.642693], [1.716348, 4.484427, 29.671951], [1.726443, 4.486456, 37.913121], [1.732774, 4.502645, 46.148191], [4.595864, 4.111447, 29.11756], [4.614943, 4.07708, 37.390576], [4.546995, 4.154515, 45.655183], [5.402265, 5.557223, 23.249506], [5.498022, 5.666711, 31.453874], [5.497683, 5.686071, 39.717908], [5.570147, 5.899029, 47.996755], [3.33168, 2.819349, 31.455787], [3.320063, 2.797571, 39.717908], [3.249208, 2.954896, 48.010787], [0.057811, 5.794208, 25.263631], [0.076123, 5.726018, 33.519729], [0.072367, 5.717936, 41.789138], [2.974077, 2.843975, 25.253975], [2.964623, 2.837518, 33.519729], [2.969501, 2.833351, 41.785155], [2.87523, 2.86264, 0.016125], [0.087779, 5.754854, 29.388555], [0.076123, 5.726018, 37.651848], [0.066769, 5.682769, 45.933265], [2.956767, 2.844051, 29.389561], [2.964623, 2.837518, 37.651848], [2.975407, 2.807556, 45.908417], [3.010364, 5.645128, 27.370012], [2.980821, 5.651531, 35.585789], [2.96634, 5.571931, 43.86065], [0.032933, 2.894846, 27.327656], [0.059925, 2.763031, 35.585789], [5.84859, 2.657092, 43.860554], [2.903838, -0.029651, 23.150348], [2.946643, 0.017368, 31.464487], [2.948425, 0.023505, 39.717908], [2.914719, -0.239462, 47.987452], [0.086058, 2.945233, 31.468652], [0.092321, 2.912005, 39.717908], [0.118532, 2.567139, 47.989579]]}}, "run_times": ["r²SCAN relaxation of a strained layer in the DFT code, 4 runs (20 atoms): 55 to 124 s each on 16 vCPUs (AMD EPYC, Intel Xeon).", "r²SCAN bands and permittivity of a strained layer in the DFT code, 2 runs (20 atoms): 241 to 413 s each on 16 vCPUs (Intel Xeon).", "r²SCAN, HSE06, dielectric-dependent hybrid and spin–orbit levels of a strained layer in the DFT code, 2 runs (20 atoms): 391 to 472 s each on 16 vCPUs (Intel Xeon).", "r²SCAN relaxation of the superlattice (120 atoms): 545 s on 16 vCPUs (Intel Xeon)."]}